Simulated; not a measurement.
{"formula": "K2LiPu3O12", "space_group": "R-3m", "property": "refractive index and optical absorption", "method": {"name": "r²SCAN by independent particles, moved to HSE06's gap, without excitons, local fields, phonons or spin–orbit coupling", "program": "dft", "known_error": "We have no test on magnets, and in our tests on 54 other crystals with direct gaps over 1.2 eV, it missed the refractive index measured below the gap by 3% on average."}, "notes": ["In a magnet one shift for all transitions is crude, and those within an ion's own shell, which colour many such crystals, are missing. With Pu, spin–orbit coupling could lower the edge by anything from almost nothing to about 1.2 eV, and no value from this spectrum is corrected for that. If p, d or f levels of Pu form a band edge, spin–orbit coupling mixes them, which can brighten a weak or forbidden transition, though not one that parity forbids, and can shrink the spread between polarisations. r²SCAN misplaces the f levels of Pu, so the transitions from or to them are unreliable.", "Spin–orbit coupling, which is left out, splits a partly filled f shell, and may change the gap and this spectrum markedly.", "The onsets share the error of HSE06's gap. We have no test on such magnets, and in our tests on four magnetic dioxides of actinides HSE06 missed the measured gap by 0.3 eV on average.", "The remaining notes are on the crystal's structure and ground state.", "A partly filled 5f shell has several states in r²SCAN, and a calculation can end in one that is up to 0.1 eV per atom above the lowest, with another gap and another ranking of the magnetic orders.", "r²SCAN puts the filled 5f levels of plutonium too high and the empty ones too low, so the real gap may be much wider than r²SCAN's, as it was by 1.5 to 2 eV in our tests of three dioxides.", "With spin–orbit coupling a gap in r²SCAN is usually too narrow, so it needn't be nearer the real one than the gap without.", "r²SCAN can choose the wrong magnetic order, or give one to a crystal that really has none."], "caution": "Some of these results are doubtful; see the notes after them.", "structure": {"cell": {"a": 7.804, "c": 16.885}, "sites": [["K", "6c", 0, 0, 0.3727], ["Li", "3a", 0, 0, 0], ["Pu", "9d", 0.5, 0, 0.5], ["O", "18h", 0.1306, 0.8694, 0.195], ["O", "18h", 0.1284, 0.8716, 0.9349]], "relaxed_in": "r²SCAN", "starting_structure": "a calculated one from the Alexandria database"}, "values": {"refractive_index_at_long_wavelengths": 2.17, "electronic_permittivity": 4.72, "refractive_index_at_589_nm": 2.36, "refractive_index_at_589_nm_by_polarisation": {"across c": 2.47, "along c": 2.11}, "birefringence_at_long_wavelengths": 0.195, "birefringence_at_589_nm": 0.365, "abbe_number": null, "onset_of_direct_absorption_at_1_per_μm_eV": 2.83, "onset_above_band_gap_eV": 0.39, "onset_of_direct_absorption_at_10_per_μm_eV": 3.03, "direct_absorption_at_589_nm_per_μm": 0, "efficiency_of_an_ideal_solar_cell_0.5_μm_thick_by_direct_absorption_percent": 6.2}, "ground_state": {"method": "r²SCAN", "program": "dft", "energy_above_hull_meV_per_atom": 77, "magnetic_order": "ferrimagnetic", "kind_of_order_is_decided_in_this_method": false}, "notes_on_the_results": {"notes": ["Every transition is moved up by 1.29 eV, which makes the least direct gap 2.59 eV, as in HSE06. The band gap in HSE06 is 2.44 eV, and without a phonon or the flip of a spin nothing is absorbed between the two.", "The transition across r²SCAN's least direct gap, at Γ, is forbidden or nearly so: its Kane energy 2|p|²/m is under 0.01 eV. The first transition at that point whose mean Kane energy is 1 eV or more lies 1.87 eV higher.", "Some polarisation reaches 1 per μm at 2.82 eV, and at 3.06 eV all of them do, a spread of 0.24 eV. By axis, it is first reached at 2.82 eV across c and 3.03 eV along c.", "Up to 10 eV, the mean ε₂, smoothed by 0.1 eV, has peaks of 6.3 at 3.5 eV and 3.3 at 6.3 eV.", "The mean index rises by 0.2168 from 656 to 486 nm, for an Abbe number of 6.3, which doesn't count, since the crystal absorbs at or near those wavelengths.", "Sunlight (AM1.5G) offers 7.0 mA/cm² above the band gap of 2.44 eV, of which a film 500 nm thick on a mirror, with no reflection at its front, absorbs 3.2 by direct transitions. With only the radiative loss of a perfect absorber with that gap, a film's efficiency would be 6.2%.", "The order of its spins splits polarisations that the given structure makes alike, so the spread of the onsets is unsure, and the birefringence may owe something to that order.", "The remaining notes are on the crystal's structure and ground state.", "The ground state's moments on plutonium are the spins alone, without the orbital moments that spin–orbit coupling brings. The real moments on plutonium, and their order, may be quite different, or they may vanish.", "The magnetic order is undecided, since the lowest states are too close to rank with confidence."]}, "run_times": {"this_property": ["HSE06 single point with band energies, 2 runs (18 atoms, 3×3×3 k-mesh, bands at 5 k-points, spin-polarised): 3.5 to 3.7 min each on 16 vCPUs (Intel Xeon).", "PBEsol+U single point, 2 runs (18 atoms, 2×2×2 k-mesh, spin-polarised): 11 to 18 s each on 4 vCPUs (AMD EPYC).", "PBEsol+U search for the lowest filling of the orbitals (18 atoms, 2×2×2 k-mesh, spin-polarised, light settings): 13 s on 4 vCPUs (AMD EPYC).", "r²SCAN single point with independent-particle optics, 2 runs (18 atoms, 196 k-points, spin-polarised): 83 s (1 k-point for the optics, 61 empty bands) and 15 min (97 empty bands, k·p interpolation between the k-points) on 16 vCPUs (Intel Xeon).", "Together these used 6.4 vCPU-hours."]}}